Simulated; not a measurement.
{"formula": "Mg2Pd5SnSi2", "space_group": "P4/mbm", "property": "relaxed structure and formation energy", "method": {"name": "r²SCAN", "program": "dft", "known_error": "On alloys and other crystals with few anions or none in our tests, it missed measured formation enthalpies by 0.05 eV per atom and volumes by 1.5% on average. Its competing phases and elements may have used any of our builds. Put on one zero, their energies agreed within 0.13 meV per atom in nine of ten, but about one magnetic run in fifty ended in another state."}, "notes": ["A learned potential took the relaxation's first steps, and DFT finished it. No distortion of lower symmetry was looked for, except any that an order of spins or orbitals brings, so the crystal may be unstable against one.", "The values with spin–orbit coupling rest on a further run, with no atom moved. All the others leave it out.", "The hull is built from a list of measured and predicted phases of these elements, in the same method. Most of those were relaxed by a learned potential and then loosely by DFT, which in a few left the potential's cell as it was.", "In our tests the cohesive energies of 22 transition metals missed by 0.4 eV per atom on average, and a compound carries its elements' errors in proportion.", "The states at the Fermi level are averaged over about 0.1 eV.", "A label such as Pd1 counts that element's sites, in the structure's order.", "Our list of phases has no other structure of this formula, so none was compared.", "r²SCAN puts grey tin, the reference for Sn, about 0.1 eV per atom too far below white tin, the metal (against the real difference in Mehl et al., arXiv:2010.07168). So a metal's formation energy can be about 0.1 eV too high for each Sn atom, as our fit to measured intermetallics also finds, with a wide scatter. That changes its energy above the hull only where elemental Sn is a competing phase."], "values": {"formation_energy_eV_per_atom": -0.586, "energy_above_hull_meV_per_atom": 69, "cohesive_energy_eV_per_atom": 4.24, "band_gap_eV": 0.0, "states_at_fermi_level_per_eV_per_atom": 0.3, "unenhanced_sommerfeld_coefficient_mJ_per_K2_per_mol_of_atoms": 0.71, "density_g_per_cm3": 7.69, "volume_Å3_per_atom": 16.31, "magnetic_order": "none", "formation_energy_with_spin_orbit_eV_per_atom": -0.582, "band_gap_with_spin_orbit_eV": 0.0, "states_at_fermi_level_with_spin_orbit_per_eV_per_atom": 0.3, "dimensions_of_bonding": 3, "is_polar": false, "nearest_neighbours_Å": {"Pd–Si": 2.41, "Mg–Si": 2.77, "Pd–Sn": 2.78}, "neighbours": {"Mg": "3 Si (1 at 2.77 and 2 at 2.91 Å), 10 Pd (2 at 2.93, 4 at 3.03 and 4 at 3.17 Å) and 2 Mg at 3.50 Å", "Pd1": "4 Si at 2.45 Å, 4 Pd at 2.89 Å and 4 Mg at 2.93 Å", "Pd2": "2 Si at 2.41 Å (93° apart), 2 Sn at 2.78 Å, 4 Pd (1 at 2.89, 1 at 2.93 and 2 at 3.05 Å) and 4 Mg (2 at 3.03 and 2 at 3.17 Å)", "Sn": "8 Pd at 2.78 Å [cube]", "Si": "6 Pd (4 at 2.41 and 2 at 2.45 Å) and 3 Mg (1 at 2.77 and 2 at 2.91 Å)"}, "shortest_distances_of_other_pairs_Å": {"Si–Si": 3.44, "Sn–Sn": 3.5, "Mg–Sn": 3.58, "Sn–Si": 3.81}, "lowest_mixture_of_other_formulas": [{"formula": "Mg2Pd3Sn2", "space_group": "R3m", "share_of_atoms": 0.35, "formation_energy_eV_per_atom": -0.64, "structure_is_from": "OQMD"}, {"formula": "Mg6Pd16Si7", "space_group": "Fm-3m", "share_of_atoms": 0.229, "formation_energy_eV_per_atom": -0.707, "structure_is_by_analogy": true}, {"formula": "Mg4Pd7Si6", "space_group": "Im-3m", "share_of_atoms": 0.224, "formation_energy_eV_per_atom": -0.599, "structure_is_by_analogy": true}, {"formula": "Pd2Si", "space_group": "P-62m", "share_of_atoms": 0.197, "formation_energy_eV_per_atom": -0.683, "structure_is_from": "the Materials Project"}], "energy_above_that_mixture_meV_per_atom": 69}, "structure": {"cell": {"a": 9.661, "c": 3.496}, "sites": [["Mg", "4g", 0.1717, 0.6717, 0], ["Pd", "2c", 0, 0.5, 0.5], ["Pd", "8j", 0.0752, 0.2104, 0.5], ["Sn", "2a", 0, 0, 0], ["Si", "4g", 0.3742, 0.8742, 0]], "relaxed_in": "r²SCAN", "before_relaxation": {"source": "a calculated one from the Alexandria database", "space_group": "P4/mbm", "cell": {"a": 9.686, "c": 3.554}, "sites": [["Mg", "4g", 0.172, 0.672, 0], ["Pd", "2c", 0, 0.5, 0.5], ["Pd", "8j", 0.0749, 0.2101, 0.5], ["Sn", "2a", 0, 0, 0], ["Si", "4g", 0.3741, 0.8741, 0]]}}, "notes_on_the_results": {"notes": ["The formation energy is relative to hcp Mg, fcc Pd (ferromagnetic in r²SCAN, unlike the real metal; the moments lower that metal by about 10 meV per Pd atom), grey Sn and diamond Si.", "No lower state came from starting with parallel spins."]}, "run_times": {"relaxation_and_ground_state": ["The learned potential PET-MAD, first guess at the structure, which DFT may not use (20 atoms): 18 s on 4 vCPUs (AMD EPYC).", "r²SCAN single point, 2 runs (20 atoms): 25 s (108 k-points, light settings) and 45 s (32 k-points, spin-polarised) on 4 vCPUs (Intel Xeon).", "r²SCAN single point, 3 runs (20 atoms): from 5 s (108 k-points, spin-polarised, light settings) to 23 s (288 k-points) on 16 vCPUs, summing to 46 s.", "r²SCAN relaxation (20 atoms, 112 k-points, 6 steps): 14 s on 16 vCPUs (Intel Xeon).", "r²SCAN single point with band energies (20 atoms, 144 k-points, bands at 84 k-points): 23 s on 16 vCPUs (Intel Xeon).", "r²SCAN single point with density of states (20 atoms, 81 k-points, 648-point k-mesh for the density of states): 11 s on 16 vCPUs (AMD EPYC).", "r²SCAN+SOC single point with density of states (20 atoms, 81 k-points, 648-point k-mesh for the density of states): 71 s on 16 vCPUs (Intel Xeon).", "Together these used 50 vCPU-minutes."]}}